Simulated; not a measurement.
{"formula": "Y2OTe2", "space_group": "C2/m", "property": "orbital make-up of the electronic states", "method": {"name": "r²SCAN+rVV10, with Löwdin's projections of the states", "program": "our DFT code", "known_error": "In our tests on 61 crystals, our DFT code and VASP agreed within 0.05 eV on a centre and 1 point on a share nine times in ten, but another choice of orbitals often changes a share by 10 to 60% of itself, and typically moves a centre by 0.1 eV, or by 0.3 for an early metal's d and 0.7 for a metal's p."}, "notes": ["Our DFT code projects the states on free atoms' orbitals, made orthogonal by Löwdin's method, and our own script averages over energy, so counts and shares are approximate.", "A shell's centre is the mean energy of the middle 80% of its filled states, over all its element's atoms, and its marks are the means around their 10% and 90% points. Its count includes its share of the bonds, so a formally empty shell has one too.", "What a shell has below the lowest energy that is counted, as in the 2s bands of N, O and F, is left out, so its count can be short.", "Energies are from the valence-band top, and states are counted down to −12 eV, or −17 for Te 5s. A shell may have gaps between its marks, so its centre is a mean and needn't be a level. Weight in a distant band can pull a mark far out, and the centre too.", "The shares of the highest filled and the lowest empty state are means over any states that are degenerate with them. Those within 0.3 eV can differ, since a flatter band nearby can outweigh that state.", "The rest of the states lies in shells that aren't named, such as most elements' outer s, or in no orbital, as between the atoms. Most metals' empty p shells aren't projected on, so their neighbours' counts and shares take in part of that weight.", "The d shell of Y is wide enough to take in part of the neighbours' states, so its weight in the filled states can be too high.", "These states are calculated without spin–orbit coupling, which would split Te 5p.", "The remaining notes are on the crystal's structure and ground state.", "With spin–orbit coupling a gap in r²SCAN+rVV10 is usually too narrow, so it needn't be nearer the real one than the gap without."], "caution": "The crystal's structure or ground state is in some doubt; see the notes after the results.", "structure": {"cell": {"a": 13.166, "b": 3.944, "c": 11.267, "beta": 123.5}, "sites": [["Y", "4i", 0.0279, 0, 0.1724], ["Y", "4i", 0.1864, 0, 0.5724], ["O", "4i", 0.2117, 0, 0.3872], ["Te", "4i", 0.335, 0, 0.9106], ["Te", "4i", 0.4707, 0, 0.3326]], "relaxed_in": "r²SCAN+rVV10", "starting_structure": "a calculated one from the Alexandria database"}, "values": {"filled_shells": {"Y 4d": {"electrons_per_atom": 1.7, "centre_eV": -3.48, "lower_mark_eV": -8.4, "upper_mark_eV": -1.0}, "O 2p": {"electrons_per_atom": 4.9, "centre_eV": -4.55, "lower_mark_eV": -5.3, "upper_mark_eV": -3.0}, "Te 5s": {"electrons_per_atom": 1.7, "centre_eV": -10.76, "lower_mark_eV": -11.5, "upper_mark_eV": -8.6}, "Te 5p": {"electrons_per_atom": 4.6, "centre_eV": -2.29, "lower_mark_eV": -4.2, "upper_mark_eV": -0.6}}, "shares_within_0.3_eV_of_the_valence_band_top_percent": {"Te 5p": 80, "Y 4d": 14, "O 2p": 3, "Te 5s": 1, "the rest": 3}, "shares_within_0.3_eV_of_the_conduction_band_bottom_percent": {"Y 4d": 85, "Te 5p": 9, "O 2p": 1, "the rest": 5}, "shares_of_the_highest_filled_state_percent": {"Te 5p": 78, "Y 4d": 13, "O 2p": 6, "the rest": 3}, "shares_of_the_lowest_empty_state_percent": {"Y 4d": 88, "Te 5p": 7, "the rest": 5}}, "ground_state": {"method": "r²SCAN+rVV10", "program": "our DFT code", "energy_above_hull_meV_per_atom": 102, "magnetic_order": "none"}, "notes_on_the_results": {"notes": ["The remaining notes are on the crystal's structure and ground state.", "In r²SCAN+rVV10, a gap as narrow as this crystal's is often half the real one, or less."]}, "run_times": {"this_property": ["Our DFT code, r²SCAN+rVV10 single point with density of states (10 atoms, 8×8×8 k-mesh, 15×15×15 k-mesh for the density of states): 82 s on 16 vCPUs (AMD EPYC)."]}}